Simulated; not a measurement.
{"formula": "C15H12ClNO2", "space_group": "C2", "property": "refractive index and optical absorption", "method": {"name": "r²SCAN+rVV10 by independent particles, moved to HSE06's gap, without excitons, local fields, phonons or spin–orbit coupling", "program": "dft", "known_error": "In our tests on three crystals of molecules or rare-gas atoms the refractive index was 6 to 9% too high, partly because their relaxed cells are denser than the measured ones."}, "notes": ["Local fields, which are strong in a molecule or a molecular ion, would lower the index most along its bonds, and can halve the birefringence, though they hardly changed a carbonate's.", "The onsets rest on HSE06's gap, which is too narrow in such crystals, and leave out excitons, which lower a real edge and so take back much of that error, or reverse it. In our two tests, that gap lay 0.3 and 0.4 eV above the measured edge of absorption.", "Coordinates of k are in the reciprocal axes of the conventional cell.", "The remaining notes are on the crystal's structure and ground state.", "In a crystal of molecules, the gap in r²SCAN+rVV10 was typically 35 to 45% narrower than by G₀W₀ in our tests."], "values": {"refractive_index_at_long_wavelengths": 1.76, "electronic_permittivity": 3.11, "refractive_index_at_589_nm": 1.81, "refractive_index_at_589_nm_by_polarisation": {"along b": 1.71, "at 42° from a": 1.83, "at 25° from c": 1.89}, "birefringence_at_long_wavelengths": 0.159, "birefringence_at_589_nm": 0.177, "abbe_number": 24, "onset_of_direct_absorption_at_1_per_μm_eV": 4.77, "onset_above_band_gap_eV": 0.07, "onset_of_direct_absorption_at_10_per_μm_eV": 4.89, "direct_absorption_at_589_nm_per_μm": 0, "efficiency_of_an_ideal_solar_cell_0.5_μm_thick_by_direct_absorption_percent": 0.0}, "structure": {"cell": {"a": 17.938, "b": 4.837, "c": 14.933, "beta": 106.18}, "sites": [["C", "4c", 0, -0.004, 0.2442], ["C", "4c", 0.0415, 0.3102, 0.1372], ["C", "4c", 0.0686, 0.163, 0.2318], ["C", "4c", 0.0865, 0.3282, 0.3975], ["C", "4c", 0.1052, 0.3514, 0.3132], ["C", "4c", 0.121, 0.5, 0.472], ["C", "4c", 0.1609, 0.5494, 0.3083], ["C", "4c", 0.1685, 0.2326, 0.1141], ["C", "4c", 0.1742, 0.7016, 0.4655], ["C", "4c", 0.174, 0.6174, 0.8135], ["C", "4c", 0.1942, 0.7241, 0.3824], ["C", "4c", 0.2034, 0.0311, 0.0726], ["C", "4c", 0.2137, 0.3776, 0.191], ["C", "4c", 0.2081, 0.8197, 0.7719], ["C", "4c", 0.2179, 0.4759, 0.8915], ["H", "4c", 0.0181, 0.8593, 0.3046], ["H", "4c", 0.0233, 0.8671, 0.817], ["H", "4c", 0.0463, 0.1313, 0.7474], ["H", "4c", 0.0447, 0.1767, 0.4059], ["H", "4c", 0.0671, 0.3629, 0.0134], ["H", "4c", 0.1137, 0.0178, 0.2257], ["H", "4c", 0.1127, 0.5713, 0.7866], ["H", "4c", 0.1682, 0.9155, 0.0135], ["H", "4c", 0.1748, 0.9371, 0.7123], ["H", "4c", 0.1999, 0.8368, 0.5238], ["H", "4c", 0.1907, 0.3187, 0.9233], ["H", "4c", 0.2356, 0.8779, 0.3736], ["O", "4c", 0.0241, 0.4125, 0.89], ["O", "4c", 0.18, 0.5947, 0.2262], ["N", "4c", 0.0889, 0.2949, 0.0811], ["Cl", "4c", 0.0974, 0.4581, 0.5765]], "relaxed_in": "r²SCAN+rVV10", "starting_structure": "a measured one from the Crystallography Open Database"}, "ground_state": {"method": "r²SCAN+rVV10", "program": "dft", "energy_above_hull_meV_per_atom": 248, "magnetic_order": "none"}, "notes_on_the_results": {"notes": ["Every transition is moved up by 0.83 eV, which makes the least direct gap 4.77 eV, as in HSE06. The band gap in HSE06 is 4.70 eV, and without phonons nothing is absorbed between the two.", "The transition across r²SCAN+rVV10's least direct gap, at a point near k = (0.22, 0, −0.33), is weak: its Kane energy 2|p|²/m is 0.25 eV, as a mean over polarisations. The first transition at that point whose mean Kane energy is 1 eV or more lies 0.21 eV higher.", "The polarisations' onsets lie close together: their spread, from where one reaches 1 per μm to where all do, is 0.01 eV.", "Up to 12 eV, the mean ε₂, smoothed by 0.1 eV, has peaks of 5.3 at 5.7 eV and 0.85 at 7.8 eV."]}, "run_times": {"this_property": ["HSE06 single point with band energies (62 atoms, 15 k-points, bands at 6 k-points): 51 s on 16 vCPUs (AMD EPYC).", "r²SCAN+rVV10 single point with independent-particle optics (62 atoms, 36 k-points, 246 bands, k·p interpolation between the k-points): 54 s on 16 vCPUs (AMD EPYC).", "r²SCAN+rVV10 single point with independent-particle optics (62 atoms, 36 k-points, 1 k-point for the optics, 94 empty bands): 42 s on 16 vCPUs (AMD EPYC).", "Together these used 39 vCPU-minutes."]}}